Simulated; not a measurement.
{"formula": "Li4ThSe4", "space_group": "C2/m", "property": "band gap", "method": {"name": "HSE06, without phonons or spin–orbit coupling, but for the values that name the coupling", "program": "dft", "known_error": "In our tests on 150 semiconductors to which it gave 1 to 4 eV, HSE06 missed the measured gap by 0.3 eV on average, and was up to about 1 eV too narrow in ionic ones."}, "notes": ["HSE06's band edges were sought on its k-mesh, at points where the ground state's bands lie at or near their edges, and where its own levels pointed to a narrower gap. So a place that symmetry doesn't fix is usually taken from those bands, and is only rough.", "The change that spin–orbit coupling makes to the gap is from HSE06 made self-consistent with it.", "Coordinates of k are in the reciprocal axes of the conventional cell."], "values": {"band_gap_eV": 2.81, "gap_type": "indirect", "valence_top_at": "near k = (0, 0.19, 0)", "conduction_bottom_at": "zone-boundary point k = (1, 0, −0.5)", "least_direct_gap_eV": 2.92, "least_direct_gap_at": "zone-boundary point k = (1, 0, −0.5)", "band_gap_with_spin_orbit_eV": 2.77, "least_direct_gap_with_spin_orbit_eV": 2.87}, "structure": {"cell": {"a": 13.313, "b": 4.153, "c": 9.954, "beta": 125.91}, "sites": [["Li", "4i", 0.2046, 0, 0.811], ["Li", "4i", 0.3446, 0, 0.624], ["Th", "2a", 0, 0, 0], ["Se", "4i", 0.2408, 0, 0.313], ["Se", "4i", 0.4185, 0, 0.1226]], "relaxed_in": "r²SCAN", "starting_structure": "a calculated one from the Alexandria database"}, "ground_state": {"method": "r²SCAN", "program": "dft", "energy_above_hull_meV_per_atom": 30, "band_gap_eV": 2.53, "band_gap_with_spin_orbit_eV": 2.49, "magnetic_order": "none"}, "run_times": {"this_property": ["HSE06 single point with band energies, 2 runs (9 atoms): 13 s (24 k-points, bands at 2 k-points) and 38 s (60 k-points, bands at 8 k-points) on 16 vCPUs (Intel Xeon).", "HSE06+SOC single point with band energies (9 atoms, 24 k-points, bands at 2 k-points): 2.0 min on 16 vCPUs (Intel Xeon).", "Together these used 46 vCPU-minutes."]}}